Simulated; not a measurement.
{"formula": "EuPO4", "space_group": "P2_1/c", "property": "the elastic constants, and the bulk, shear and Young's moduli, in a hybrid", "method": {"name": "small strains in a hybrid, starting from the crystal as relaxed in B3LYP", "program": "dft", "run_in": "B3LYP", "as_run": ["The DFT code strained the relaxed crystal in B3LYP. Its stresses aren't corrected for its coarse k-mesh, since r²SCAN may not hold this insulator's state."], "in_general": "The crystal is strained slightly along each independent direction, in the hybrid that relaxed it and its own magnetic order. Each cell's atoms are relaxed on a coarse k-mesh, and r²SCAN's change of stress on a fine one corrects for that, except in a magnetic or correlated insulator, or where a strain nearly closes r²SCAN's gap. The moduli are Hill's means at 0 K. The DFT code relaxes the crystal and each strained cell's atoms, and gives the stresses. Our own scripts combine them and fit the constants."}, "caution": "Some of these results are doubtful; see the notes after them.", "values": {"bulk_modulus_in_GPa": 117, "shear_modulus_in_GPa": 56, "Young's_modulus_in_GPa": 146}, "structure": {"cell": {"a": 6.424, "b": 6.95, "c": 8.099, "beta": 126.04}, "sites": [["Eu", "4e", 0.1922, 0.1554, 0.2826], ["P", "4e", 0.3084, 0.6598, 0.1976], ["O", "4e", 0.1217, 0.6668, 0.6167], ["O", "4e", 0.1834, 0.504, 0.2476], ["O", "4e", 0.3431, 0.5984, 0.0325], ["O", "4e", 0.4146, 0.2088, 0.122]], "relaxed_in": "B3LYP", "starting_structure": "a measured one from the Crystallography Open Database"}, "notes_on_the_results": {"notes": ["The DFT code strained the relaxed crystal in B3LYP. Its stresses aren't corrected for its coarse k-mesh, since r²SCAN may not hold this insulator's state.", "Elastic constants in GPa (atoms relaxed under strains of about 1%, x along a and y in the plane of a and b): C₁₁ = 225, C₁₂ = 69.7, C₁₃ = 80.8, C₂₂ = 212, C₂₃ = 79.4, C₃₃ = 169, C₄₄ = 56.8, C₅₅ = 54.6, C₆₆ = 52.4, C₁₅ = 2.3, C₂₅ = −14.8, C₃₅ = −15.6, C₄₆ = −9.3.", "A polycrystal, by Hill's mean: bulk modulus 117 GPa, shear modulus 56.5 GPa, Young's modulus 146 GPa, Poisson's ratio 0.29."]}, "run_times": {"this_calculation": ["B3LYP relaxation in a fixed cell for the elastic constants, 9 runs (24 atoms, 36 k-points, spin-polarised): from 33 min (5 steps) to 1.7 h (7 steps) on 16 vCPUs, summing to 9.6 h."]}}